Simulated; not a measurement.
{"step": "MoCp2Cl2* → Mo(cyclo[CCHCHCHCH])CpCl2* + H*", "covered_by": "Cl*, 12 in the cell, or 6.8 a nm²", "abbreviations": {"Cp": "cyclopentadienyl, C5H5"}, "face": "Mo(110)", "about": "Part of a network of reactions for the thermal atomic layer deposition of Mo on itself. The slab was cut from the crystal at rev-vdW-DF2's lattice (a = 3.149 Å), and is 6.7 Å thick, with its lowest 50% of atoms held. In rev-vdW-DF2's tests of this slab with Cl, CO and an adatom, a finer k-mesh than the energies' moved an energy of adsorption by up to 0.03 eV (1.5%), a wider cell (where the site was the same) by 0.02 eV (0.8%), and more held layers by 0.02 eV (0.9%), where the percentages are of those energies' mean size. ", "method": "Plane-wave PAW DFT in our DFT code. rev-vdW-DF2 made the structures and vibrations, from starts that learned potentials proposed, and r²SCAN+rVV10, optB88-vdW and RPBE are single points on those structures. optB88-vdW is close kin to rev-vdW-DF2, so their agreement shows little. RPBE has no dispersion, so it binds large fragments too weakly, to the slab and to each other. A star marks what is adsorbed. Energies are electronic, with no zero-point energy unless they say so. PET-MAD ran with D3 dispersion. The slab is Mo100, with its lowest 50 atoms held, in a cell of 1.75 nm² by 27.5 Å, with a dipole correction. Its k-mesh is 2×2 shifted for structures and 3×3 for energies, which are extrapolated from a Gaussian smearing of 0.2 eV. Each energy had a search for lower electronic states. rev-vdW-DF2's also tested for a magnet, and the other methods have spin only where it found one. In a bond or a structure the slab's atoms are marked (s) and the layer's (l), and z is from the slab's highest atom under the layer alone. Atoms count as bonded within 1.22 times the sum of their covalent radii plus 0.1 Å, and hollows of different stacking aren't told apart. Wavenumbers are with the slab held still, so by the reduced mass the stretch of a bond to one of its atoms is too low, by up to about half where that atom is much the lighter. The layer is held still too, so the stretch of a heavy atom's bond to one of its light atoms can be several times too low. The layer's copies are spectators, and whatever the equation names is added to them. Every structure has that same count, which stay whole on the slab but are arranged anew, and its energy is taken against the layer alone, as its own search arranged it, which needn't be the lowest way. What is added can squeeze the spectators into the rest of a small cell, which can cost more than on a wide face at this coverage. Only a metal atom that is added, bare or in a complex, may bond to spectators, and not if one of its ligands is their like. Any other bond to one counts as another species, and so as another step. Whether such a layer would form, or last at a process's temperature, isn't tested here. Each reactant and product is at its lowest found, in a cell of its own with the whole layer. But MoCp2Cl2* was sought by landing the free molecule, so a lower form may lie behind a barrier. A path may pass through such a form, and the values still count from the given one.", "the_layer_alone_in_rev-vdW-DF2": {"copies_by_their_bonds": {"Cl to 3 Mo": 11, "Cl to 2 Mo": 1}}, "search": "The learned potential PET-MAD began 18 scans and 40 guesses with the bonds half made, tried tops in 80 further arrangements of the spectators, and refined the lowest. DFT tried 3 of its lowest paths, and a lower one may exist. Moves between sites, of the spectators too, are taken to be faster than the step.", "known_errors": ["Against 15 barriers of small molecules on Ru, Rh, Ir and NiAl, derived from measurements (three are those of functionals that match molecular beams, one of them RPBE), the mean absolute error was 0.41 eV (46% of the mean size) in rev-vdW-DF2, 0.50 (55%) in r²SCAN+rVV10, 0.35 (39%) in optB88-vdW and 0.16 (18%) in RPBE. On average rev-vdW-DF2 put the 7 from the gas 0.56 eV (77%) too low, the 5 splittings on the surface 0.29 eV (31%) too low and the 3 recombinations 0.28 eV (22%) too high. In rev-vdW-DF2, 29 differences between them of over 0.2 eV (0.87 on average) were 58% off, and 86% had the right sign. So rev-vdW-DF2 missed our pass mark (0.2 eV and 25%, with differences under 50% off and 85% right in sign). RPBE met it. Trends between faces are barely tested. No measured case had a halogen, a precursor or a large ligand, or was on Mo or a silicide.", "In all 26 whole reactions that were checked against tabulated enthalpies (of metal halides, carbonyls and RuO₄), all four methods put the way from the gaseous precursor to the film too far uphill, by a mean 1.6 to 1.9 eV a molecule (47% to 57% of the mean size). Their spread doesn't show this error, and how it's shared among the steps is unknown.", "That check is of clean faces. Among spectators only two values were checked, water's binding among O on Ru and CO's barrier to burning among O on Rh (with 0.44 of a layer, against the measured 0.5), and the mean absolute error was 0.18 eV (20% of the mean size) in rev-vdW-DF2, 0.33 (37%) in r²SCAN+rVV10, 0.18 (21%) in optB88-vdW and 0.27 (30%) in RPBE. These are too few for a pass.", "A lower arrangement may exist. A fragment that is no step's reactant has seldom had such a start.", "Of 161 random states and tops on covered faces, a search twice as long from another seed found one lower by over 0.1 eV for 29 (18%), by 1.12 eV at most, and only a higher one for 25. It found one for 1 of the 2 that had none.", "In 14 random cases with no spin in the narrower cells, VASP's r²SCAN+rVV10 gave the saddles' heights over their two ends within 0.008 eV of this program's on average (1.0% of their mean size), and 0.04 eV at worst."], "outcome": "The top is a saddle that was converged on DFT's forces, with a negative curvature along its mode. DFT relaxations from its two sides gave the structures before and after it. Those could stop at 0.05 eV/Å, so either may be a shelf and no true minimum.", "top_above_the_reactants_eV": {"covered": {"rev-vdW-DF2": 0.72, "r²SCAN+rVV10": 0.72, "optB88-vdW": 0.78, "RPBE": 1.05, "range": "0.33 eV, 40% of their mean size (0.06 eV without RPBE)"}, "clean": {"rev-vdW-DF2": 0.02, "r²SCAN+rVV10": 0.02, "optB88-vdW": 0.03, "RPBE": 0.03}}, "top_above_the_free_molecule_eV": {"covered": {"rev-vdW-DF2": -0.75, "r²SCAN+rVV10": -0.98, "optB88-vdW": -0.86, "RPBE": 1.72, "range": "2.70 eV, 251% of their mean size (0.23 eV without RPBE)", "signs": "differ, but only by RPBE's"}, "clean": {"rev-vdW-DF2": -3.26, "r²SCAN+rVV10": -3.59, "optB88-vdW": -3.06, "RPBE": -0.89}}, "rise_of_the_top_from_the_clean_face_eV": {"rev-vdW-DF2": 2.51, "r²SCAN+rVV10": 2.6, "optB88-vdW": 2.2, "RPBE": 2.61, "range": "0.41 eV, 17% of their mean size (0.40 eV without RPBE)", "signs": "agree"}, "rates": {"about": "By transition-state theory, at kT/h over the highest in free energy of the top and the two sides, with no tunnelling, diffusion or count of equivalent paths. Where two fragments meet, a constant is per site, and is to be multiplied by both coverages. The adsorbate's atoms vibrate harmonically on a rigid slab, with imaginary modes and those under 50 cm⁻¹ raised to that, which understates the entropy of what is loosely bound. They leave out the layer's own vibrations and the entropy of its arrangements. The products apart have no energy here, so no rise to them is counted.", "°C": [200, 300, 400], "forward": {"rev-vdW-DF2_zero_point_change_to_the_top_eV": -0.11, "rev-vdW-DF2_prefactor_over_the_top_at_300_°C_per_s": "1.0e+12", "log10_rate_constant_per_s": {"rev-vdW-DF2": [5.4, 6.6, 7.4], "r²SCAN+rVV10": [5.5, 6.7, 7.5], "optB88-vdW": [4.8, 6.1, 7.0], "RPBE": [1.9, 3.7, 4.9], "range": [3.6, 3.0, 2.6], "range_without_RPBE": [0.7, 0.6, 0.5]}}, "from_the_gas": {"about": "Of an ideal gas that is trapped at every collision, and then either leaves or takes this step, on 15 sites a nm². It assumes a free way to where the path begins, which may be a ready hole in the layer, so the real chance may be orders of magnitude lower.", "collisions_per_site_and_s_at_10_Pa": [4700.0, 4300.0, 3900.0], "log10_chance_per_collision_if_the_way_in_is_free": {"rev-vdW-DF2": [0.0, 0.0, -0.3], "r²SCAN+rVV10": [0.0, 0.0, 0.0], "optB88-vdW": [0.0, 0.0, -0.1], "RPBE": [-23.9, -20.7, -18.4], "range": [23.9, 20.7, 18.4], "range_without_RPBE": [0.0, 0.0, 0.3]}}}, "in_rev-vdW-DF2": {"apart": {"MoCp2Cl2*": "Cl to 2 Mo; Cl to 1 Mo"}, "along_the_path": {"before": {"eV_against_the_top_on_the_structures_mesh": -0.72, "parting_C8–H9_Å": 1.09, "bonded": "Cl to 2 Mo; Cl to 1 Mo"}, "top": {"eV_against_the_top_on_the_structures_mesh": 0.0, "parting_C8–H9_Å": 1.22, "bonded": "C to 1 Mo; H to 1 Mo; Cl to 1 Mo (×2)"}, "after": {"eV_against_the_top_on_the_structures_mesh": -0.95, "parting_C8–H9_Å": 2.72, "bonded": "C to 1 Mo; H to 3 Mo; Cl to 1 Mo (×2)"}}, "at_the_top": {"bonds_to_the_slab_Å": {"C8–Mo(s)": [2.6], "H9–Mo(s)": [1.93], "Cl22–Mo(s)": [2.46], "Cl23–Mo(s)": [2.45]}, "own_bonds_Å": {"Mo1–C2": 2.34, "Mo1–C4": 2.32, "C2–C4": 1.44, "Mo1–C6": 2.29, "C4–C6": 1.41, "Mo1–C8": 2.3, "C6–C8": 1.46, "C8–H9": 1.22, "Mo1–C10": 2.34, "C2–C10": 1.41, "C8–C10": 1.45, "Mo1–C12": 2.43, "Mo1–C14": 2.4, "C12–C14": 1.41, "Mo1–C16": 2.28, "C14–C16": 1.43, "Mo1–C18": 2.24, "C16–C18": 1.44, "Mo1–C20": 2.31, "C12–C20": 1.42, "C18–C20": 1.44, "Mo1–Cl22": 2.5, "Mo1–Cl23": 2.51}, "bader_charge_e": -0.29, "bader_charges_e": {"Mo1": 1.42, "C2": -0.11, "C4": -0.11, "C6": -0.11, "C8": -0.28, "C10": -0.1, "C12": -0.08, "C14": -0.1, "C16": -0.14, "C18": -0.13, "C20": -0.14, "Cl22": -0.56, "Cl23": -0.56}, "work_function_eV": {"the_layer_alone": 4.7, "with_it": 3.41}, "wavenumbers_cm-1": "118i 48 53 58 76 91 117 123 160 174 191 214 219 258 261 308 316 329 347 351 387 561 577 582 587 638 707 785 792 818 820 820 827 835 864 884 897 914 935 937 986 1002 1035 1046 1049 1064 1070 1106 1170 1249 1259 1274 1339 1350 1383 1405 1413 1418 1419 1637 3122 3133 3135 3142 3145 3147 3150 3157 3163", "to_the_nearest_spectators_Å": ["Cl22–Cl(l) 3.13", "Cl22–Cl(l) 3.16", "C10–Cl(l) 3.27"], "structure_Å": "Mo1 0.00 0.00 3.94; C2 -2.19 0.40 4.67; H3 -2.63 -0.16 5.49; C4 -1.44 1.62 4.77; H5 -1.21 2.15 5.70; C6 -1.02 2.00 3.48; H7 -0.45 2.89 3.22; C8 -1.51 1.01 2.53; H9 -2.00 1.47 1.51; C10 -2.25 0.04 3.31; H11 -2.75 -0.84 2.90; C12 2.19 -0.39 4.91; H13 3.11 -0.13 4.40; C14 1.53 -1.63 4.81; H15 1.86 -2.47 4.21; C16 0.31 -1.57 5.56; H17 -0.39 -2.38 5.73; C18 0.26 -0.26 6.15; H19 -0.49 0.10 6.85; C20 1.41 0.49 5.70; H21 1.67 1.51 5.98; Cl22 1.66 1.00 2.36; Cl23 -0.13 -1.96 2.38; Mo(s) -1.07 0.79 -0.03; Mo(s) 1.61 0.79 -0.08; Mo(s) -0.10 -1.77 -0.06; Cl(l) 4.01 -1.01 1.86; Cl(l) 2.12 4.09 1.86; Cl(l) -5.19 0.67 2.02"}}, "notes": ["MoCp2Cl2* is bound differently on the clean face (Mo to 1 Mo; C to 2 Mo (×2); C to 1 Mo (×3); H to 1 Mo; Cl to 2 Mo; Cl to 1 Mo), so the two faces' values are of unlike states.", "The two faces' tops are bound in unlike ways, so their difference includes a change of path.", "In RPBE the reactant lies above the free molecule at this structure, so barriers and rates from that state mean little there."], "doubts": ["The barrier to getting through the layer from the gas has no estimate here, and may be what limits this step.", "Some of these results are doubtful; see the notes after them."], "notes_on_the_results": {"doubts": ["In rev-vdW-DF2 3 of 7 starts of MoCp2Cl2* didn't stay as they were. The lowest of those became MoH(cyclo[CCHCHCHCH])CpCl2*, 0.54 eV below the given state, which may be short-lived.", "In rev-vdW-DF2 1 of 5 starts of MoCp2Cl2* on the clean face didn't stay as they were. The lowest of those became Mo(cyclo[CCHCHCHCH])CpCl* + Cl* + H*, 3.15 eV below the given state, which may be short-lived.", "On PET-MAD 28 of 64 starts of MoCp2Cl2* on the clean face broke up, so it may split as it lands. Its state is only the lowest that stayed whole."]}, "run_times": ["a search for a fragment's layers with the learned potential PET-MAD (125 atoms): 3,703 s on 16 vCPUs (Intel Xeon).", "anneals by molecular dynamics, and relaxations with a learned potential, and not DFT (112 atoms): 143 s on one shared H100.", "relaxations with a learned potential, and not DFT (112 atoms): 2 s on one shared H100.", "rev-vdW-DF2 relaxation of a slab in our DFT code, 4 runs (112 atoms): 140 to 369 s each on 16 vCPUs (AMD EPYC, Intel Xeon).", "rev-vdW-DF2 single point on a slab in our DFT code, with a search for lower electronic states, 2 runs (112 atoms): 100 to 813 s each on 16 vCPUs (AMD EPYC, Intel Xeon).", "a search for a fragment's poses with the learned potential PET-MAD (123 atoms): 696 s on 16 vCPUs (AMD EPYC).", "a search for a step's saddles with the learned potential PET-MAD, 2 runs (123 to 135 atoms): 2,061 to 2,118 s each on 16 vCPUs (AMD EPYC, Intel Xeon).", "a search for a fragment's poses among spectators with the learned potential PET-MAD (135 atoms): 792 s on 16 vCPUs (Intel Xeon).", "rev-vdW-DF2 search for a saddle and its ends in our DFT code, with the learned potential PET-MAD choosing the steps (135 atoms): 6,495 s on 16 vCPUs (Intel Xeon).", "a run of our DFT code that needed more memory, 2 runs (112 to 135 atoms): 315 to 932 s each on 16 vCPUs (Intel Xeon).", "rev-vdW-DF2 single point on a slab in our DFT code, with a search for lower electronic states, 2 runs (112 to 135 atoms): 307 to 616 s each on 32 vCPUs (AMD EPYC, Intel Xeon).", "r²SCAN+rVV10 single point on a slab in our DFT code, with a search for lower electronic states, 2 runs (112 to 135 atoms): 610 to 969 s each on 16 vCPUs (Intel Xeon).", "optB88-vdW single point on a slab in our DFT code, with a search for lower electronic states, 2 runs (112 to 135 atoms): 95 to 155 s each on 16 vCPUs (AMD EPYC).", "RPBE single point on a slab in our DFT code, with a search for lower electronic states, 2 runs (112 to 135 atoms): 116 to 142 s each on 16 vCPUs (AMD EPYC, Intel Xeon).", "rev-vdW-DF2 force constants of an adsorbate by finite differences in our DFT code, 4 runs (135 atoms): 1,562 to 3,694 s each on 16 vCPUs (AMD EPYC, Intel Xeon)."]}